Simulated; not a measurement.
{"formula": "Rb3Ac2BiS6", "space_group": "C2/m", "property": "point defect", "of": {"defect": "N on S's site", "site": ["S", "8j", 0.2295, 0.3391, 0.7059]}, "method": {"name": "r²SCAN+rVV10 supercell at one k-point, searched from several starting structures in PBEsol, corrected for its size, and set against HSE06's band edges", "program": "VASP 6.6.1, with our DFT code for the band edges and the permittivity, and pydefect 0.10.1 for the correction", "known_error": "Twenty-four acceptors' levels were 0.26 eV from measured ones on average, and mostly too deep, and localised holes were up to 0.8 eV too deep; formation energies were 0.5 eV off for Schottky and Frenkel pairs, nearly all in halides, and a like calculation of neutral oxygen vacancies was 0.8 eV off."}, "notes": ["Charges from +3 to −1 were calculated, in a supercell of 48 atoms whose images lie 11.8 Å apart. There, at one mean-value k-point, away from Γ, VASP relaxed 21 defect structures with PBEsol, and then, with r²SCAN+rVV10, the best at each charge that the defect held. A relaxation stops, often at its first step in the second functional, once it is predicted to gain under 4 meV more in the first or 8 meV in the second, and that gain is counted. One that runs out of steps may have up to 50 meV left. The size correction (after Kumagai and Oba) uses a static permittivity of 9 to 22 by axis. Of two sites it is on the one that is lowest at a charge of −1, by 0.01 eV in PBEsol. Its other charges were started only there, and on another site its levels may differ.", "N₂ is taken as no richer than at 1000 K and 1 bar, and all else is at 0 K.", "The remaining notes are on the crystal's structure and ground state.", "Without spin–orbit coupling, the gap in r²SCAN+rVV10 of a compound of Pb, Bi or Po can be far wider than the real one, as it is in PbTe and Bi₂Te₃.", "With spin–orbit coupling a gap in r²SCAN+rVV10 is usually too narrow, so it needn't be nearer the real one than the gap without."], "caution": "Some of these results are doubtful; see the notes after them.", "values": {"host_band_gap_eV": 3.76, "stable_charges": null, "transition_levels": [{"charges": "+3/+2", "above_valence_band_eV": 0.57, "below_conduction_band_eV": 3.19}, {"charges": "+2/+1", "above_valence_band_eV": null, "below_conduction_band_eV": null}, {"charges": "+1/0", "above_valence_band_eV": null, "below_conduction_band_eV": null}, {"charges": "0/-1", "above_valence_band_eV": 0.93, "below_conduction_band_eV": 2.83, "kind": "hole localised at the defect"}], "formation_energy_with_fermi_level_at_valence_band_top_eV": {"+3": 1.56, "+2": 2.13, "+1": null, "0": 3.83, "-1": 4.76}, "formation_energy_with_fermi_level_in_mid_gap_eV": 2.89, "growth_for_these_energies": {"favours_the_defect": "most", "chemical_potentials_from_elements_at_0_K_eV": {"N": -1.03, "S": -1.08}, "in_equilibrium_with": ["elemental Bi", "N₂ gas at 1000 K and 1 bar", "solid RbBiS₂ from the Materials Project", "solid Rb₃BiS₃ (structure by analogy)"]}, "unpaired_electrons": {"+3": 2, "+2": 1, "+1": 0, "0": 1, "-1": 0}, "capture_of_a_carrier": {"charge_before": 0, "captures": "electron", "zero_phonon_line_eV": 2.82, "relaxation_energy_eV": 0.76, "mean_phonon_energy_meV": 21, "huang_rhys_factor": 35.5, "classical_barrier_to_nonradiative_capture_eV": 1.39, "emission_peak_if_radiative_eV": 2.06, "emission_width_at_300_K_eV": 0.48}}, "structure": {"cell": {"a": 7.508, "b": 13.004, "c": 8.04, "beta": 108.14}, "sites": [["Rb", "2a", 0, 0, 0], ["Rb", "4g", 0, 0.3337, 0], ["Bi", "2d", 0, 0.5, 0.5], ["Ac", "4h", 0, 0.1667, 0.5], ["S", "4i", 0.2467, 0, 0.7055], ["S", "8j", 0.2295, 0.3391, 0.7059]], "relaxed_in": "r²SCAN+rVV10", "starting_structure": "a calculated one from the Alexandria database"}, "ground_state": {"method": "r²SCAN+rVV10", "program": "our DFT code", "energy_above_hull_meV_per_atom": 3, "magnetic_order": "none"}, "notes_on_the_results": {"notes": ["Aligned by the mean electrostatic potential, HSE06's valence-band top lies 0.28 eV below r²SCAN+rVV10's, and its conduction-band bottom 0.22 eV above r²SCAN+rVV10's, whose gap is 3.26 eV with the supercell's settings. These values leave out spin–orbit coupling, which narrows the ground state's gap by 0.53 eV. Unless it is said below, a deep level stays put while those edges move, so its depth changes by that edge's shift.", "At the level (0/−1) the hole is localised on a single N (one with 2 Ac and 1 Bi neighbours). Its energy is taken from the orbital that it empties, in the distorted cell with that orbital filled, since r²SCAN would spread it out, and moves with the valence-band top from r²SCAN to HSE06.", "At a charge of −1, it has 1 Bi at 2.18 Å and 2 Ac at 2.51 Å, where S had 1 Bi at 2.88 Å, 2 Ac at 2.99 Å and 3 Rb at 3.33 to 3.43 Å (of which 3 Rb are now 3.68 to 3.81 Å away), and lies 0.6 Å off the site. At a charge of +2, with one unpaired electron and 65% of the atoms' spin on one N, it has 1 S at 1.69 Å, 1 Bi at 2.38 Å and 1 Ac at 2.58 Å, where S had 1 Bi at 2.88 Å, 2 Ac at 2.99 Å and 3 Rb at 3.33 to 3.43 Å (of which 3 Rb are now 4.60 to 5.90 Å away and 1 Ac is now 4.27 Å away), and lies 2.7 Å off the site. At a charge of +3, with two unpaired electrons and 82% of the atoms' spin on one N and one S, it has 1 S at 1.61 Å, 1 Bi at 2.57 Å and 1 Ac at 2.66 Å, where S had 1 Bi at 2.88 Å, 2 Ac at 2.99 Å and 3 Rb at 3.33 to 3.43 Å (of which 3 Rb are now 4.74 to 5.97 Å away and 1 Ac is now 4.24 Å away), and lies 2.8 Å off the site. At a charge of 0 the defect has the localised hole. 63% of its orbital is on one N, with 20% in all on two Ac nearby. The N's bond to Bi, of 2.18 Å, lengthens by 0.22 Å, and its 2 bonds to Ac, of 2.51 Å, lengthen by between 0.02 and 0.06 Å.", "At a charge of +1 it or the atoms near it can rearrange, but the best such structure that was found misses being stable by 0.28 eV where it comes nearest: it has 1 S at 1.83 Å, 1 Bi at 2.43 Å and 2 Ac at 2.52 to 2.74 Å, where S had 1 Bi at 2.88 Å, 2 Ac at 2.99 Å and 3 Rb at 3.33 to 3.43 Å (of which 3 Rb are now 4.30 to 4.95 Å away), and lies 1.6 Å off the site.", "These energies put the crystal 3 meV per atom above its competing phases of other formulas, which is within the functional's error, so it is taken as level with them, which narrows the chemical potentials' range or fixes them.", "At a charge of 0 the defect can capture an electron from the conduction-band bottom, which frees 2.82 eV. The atoms then move, by 4.6 amu^½ Å in mass-weighted distance, and give 0.76 eV to phonons, so the emission peaks at 2.06 eV. Of that relaxation, 0.29 eV is the correction for the cell's size, mostly for the ions' polarisation beyond it. The motion and its forces are only those within the cell. By the forces that set off that motion, the phonons' mean energy is 21 meV, and so the Huang–Rhys factor is 36. That makes the band 0.30 eV wide at half its height in the cold, and 0.48 eV at 300 K. The two states' parabolas cross 1.4 eV up, which is the classical barrier to capture without light. Any error in HSE06's gap passes into these energies. Stiff modes rule the phonons' mean energy, so the Huang–Rhys factor is a lower bound. In our tests in GaN, this method's emission peaks were 0.15 to 0.9 eV too low.", "The closed shell at a charge of +1 came out unstable beside a stable open one, from whose structure it wasn't started. So a lower form or spin of it may have been missed, and its energy and levels aren't settled. By this method a hole also traps itself in the perfect crystal, by 0.32 eV, so no more than the rest of its depth binds it to the defect.", "These numbers aren't settled, and are only for information. The charges that came out stable are +3, +2, 0 and −1. With the Fermi level at the valence-band top, the formation energy came out at 3.26 eV at a charge of +1. Counted from the valence-band top, the runs put the level (+2/0) at 0.85 eV.", "Each charge's spin was chosen at a k-point that splits degenerate levels, and in PBEsol unless another came close there, so a higher one may be the true one. At a charge of +2 and +3 it has moved so far that it is really an interstitial beside a vacancy. Only the nearest neighbours are listed, so longer bonds may be left out. In such a compound of Bi, HSE06's gap may be too wide as well as too narrow, and the levels' depths err with it. The edges' error also passes into the formation energies of charged states, and of those with a shallow or localised carrier."]}, "run_times": {"this_property": ["Our DFT code, r²SCAN single point, 2 runs (12 atoms): 9 s (3×3×3 k-mesh) and 23 s (5×5×5 k-mesh) on 4 vCPUs (AMD EPYC).", "Our DFT code, r²SCAN single point with band energies, 3 runs (12 atoms, 3×3×3 k-mesh): from 13 s (bands at 75 k-points) to 14 s (bands at 78 k-points) on 16 vCPUs (AMD EPYC), summing to 40 s.", "Our DFT code, r²SCAN single point with band energies (12 atoms, 63 k-points, bands at 4 k-points): 28 s on 4 vCPUs (AMD EPYC).", "Our DFT code, HSE06 single point with band energies (12 atoms, 18 k-points, bands at 6 k-points): 3.9 min on 16 vCPUs (AMD EPYC).", "Our DFT code, r²SCAN DFPT Γ-point phonons, permittivity and Born charges with their ground state (12 atoms, 3×3×3 k-mesh, 4×4×4 k-mesh for the field's response in a reduced basis, 384-point k-mesh for the sum of the electric susceptibility): 3.8 min on 16 vCPUs (AMD EPYC).", "pydefect, finite-size charge corrections, 29 runs: 2 to 3 s each on 4 vCPUs (AMD EPYC), summing to 63 s.", "Its runs, timed or not, include those on the perfect crystal, and any on an element, but not those behind its hull of competing phases."]}}